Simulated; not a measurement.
{"formula": "Na5ICl4", "space_group": "I4/m", "property": "refractive index and optical absorption", "method": {"name": "r²SCAN+rVV10 by independent particles, moved to HSE06's gap, without excitons, local fields, phonons or spin–orbit coupling", "program": "dft", "known_error": "In our tests on 54 crystals with direct gaps over 1.2 eV, it missed the refractive index measured below the gap by 3% on average, while Abbe numbers were about a quarter too high, and absorption near the edge was often only half the measured."}, "notes": ["If p, d or f levels of I form a band edge, spin–orbit coupling mixes them, which can shrink the spread between polarisations.", "The onsets rest on HSE06's gap, which is too narrow in such halides, and leave out excitons, which lower a real edge and so take back part of that error. In our tests on five, that gap lay from 1.5 eV under the measured edge of absorption to 0.3 above it.", "The remaining notes are on the crystal's structure and ground state.", "The gap of a halide in r²SCAN+rVV10 is typically 25 to 35% too narrow, by our tests.", "With spin–orbit coupling a gap in r²SCAN+rVV10 is usually too narrow, so it needn't be nearer the real one than the gap without."], "caution": "Some of these results are doubtful; see the notes after them.", "values": {"refractive_index_at_long_wavelengths": 1.65, "electronic_permittivity": 2.74, "refractive_index_at_589_nm": 1.68, "birefringence_at_long_wavelengths": 0.0, "birefringence_at_589_nm": 0.0, "abbe_number": 40, "onset_of_direct_absorption_at_1_per_μm_eV": 5.76, "onset_above_band_gap_eV": 0.05, "onset_of_direct_absorption_at_10_per_μm_eV": 6.77, "direct_absorption_at_589_nm_per_μm": 0, "efficiency_of_an_ideal_solar_cell_0.5_μm_thick_by_direct_absorption_percent": 0.0}, "structure": {"cell": {"a": 9.086, "c": 5.806}, "sites": [["Na", "2a", 0, 0, 0], ["Na", "8h", 0.1813, 0.3895, 0], ["I", "2b", 0, 0, 0.5], ["Cl", "8h", 0.1041, 0.6965, 0]], "relaxed_in": "r²SCAN+rVV10", "starting_structure": "a calculated one from the Alexandria database"}, "ground_state": {"method": "r²SCAN+rVV10", "program": "dft", "energy_above_hull_meV_per_atom": 34, "magnetic_order": "none"}, "notes_on_the_results": {"notes": ["Every transition is moved up by 0.52 eV, which makes the least direct gap 5.74 eV, as in HSE06. The band gap in HSE06 is 5.71 eV, and without phonons nothing is absorbed between the two.", "The transition across r²SCAN+rVV10's least direct gap, at Γ, is allowed: its Kane energy 2|p|²/m is 4.74 eV, as a mean over polarisations (7.1 across c and 0.00 along c). That is summed over the 2 transitions within about 0.03 eV of the lowest.", "Some polarisation reaches 1 per μm at 5.75 eV, and at 5.91 eV all of them do, a spread of 0.16 eV. By axis, it is first reached at 5.75 eV across c and 5.91 eV along c.", "Up to 13 eV, the mean ε₂, smoothed by 0.1 eV, has peaks of 6.2 at 9.1 eV and 4.7 at 11.6 eV.", "Spin–orbit coupling, which is left out, narrows the least direct gap by 0.25 eV, and may move the onsets by as much."]}, "run_times": {"this_property": ["HSE06 single point with band energies (10 atoms, 24 k-points, bands at 1 k-point): 6 s on 16 vCPUs (Intel Xeon).", "r²SCAN+rVV10 single point with independent-particle optics (10 atoms, 81 k-points, 90 bands, k·p interpolation between the k-points): 50 s on 4 vCPUs (Intel Xeon).", "r²SCAN+rVV10 single point with independent-particle optics (10 atoms, 81 k-points, 1 k-point for the optics, 26 empty bands): 26 s on 4 vCPUs (Intel Xeon).", "Together these used 6.7 vCPU-minutes."]}}